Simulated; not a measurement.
{"formula": "LuTaO4", "space_group": "I4_1/a", "property": "spin–orbit splittings at the band edges", "method": {"name": "r²SCAN with spin–orbit coupling", "program": "dft", "known_error": "In our tests on 11 semiconductors with no atom heavier than tellurium, r²SCAN's split-off energies were typically 5% under the measured ones (in Carrier and Wei, arXiv:cond-mat/0403409), while its gaps are usually too narrow, and its spin splittings have had only one test against measurement (Sakano et al., arXiv:1205.3005)."}, "notes": ["The bands, and so the gap, were made self-consistent with spin–orbit coupling, with no atom moved.", "The crystal has an inversion, which with time reversal keeps every level twofold, so no band's spins are split.", "r²SCAN puts lutetium's filled 4f level too high, so it may form the valence top here or mix into it, where a real crystal's doesn't.", "Coordinates of k are in the reciprocal axes of the conventional cell.", "The remaining notes are on the crystal's structure and ground state.", "In a wide-gap oxide of Ti, V, Nb, Ta, Mo or W, the gap in r²SCAN is typically 0 to 15% below the measured edge of absorption, by our tests."], "structure": {"origin_choice": 2, "cell": {"a": 5.134, "c": 10.794}, "sites": [["Lu", "4a", 0, 0.25, 0.125], ["Ta", "4b", 0, 0.25, 0.625], ["O", "16f", 0.1848, 0.0007, 0.2834]], "relaxed_in": "r²SCAN", "starting_structure": "a guess, made by putting other elements into another crystal's structure, and relaxing or resizing it with learned potentials"}, "values": {"r²SCAN_gap_without_the_coupling_eV": 4.88, "r²SCAN_gap_with_the_coupling_eV": 4.83, "valence_top_at": "zone-boundary point k = (0, 0, 1)", "conduction_bottom_at": "near k = (0.54, 0.42, 0.08)", "valence_spin_splitting_meV": 0, "valence_spin_splitting_coefficient_α_eV_Å": 0, "conduction_spin_splitting_meV": 0, "conduction_spin_splitting_coefficient_α_eV_Å": 0}, "ground_state": {"method": "r²SCAN", "program": "dft", "energy_above_hull_meV_per_atom": 14, "magnetic_order": "none"}, "notes_on_the_results": {"notes": ["Without the coupling, neither edge is a threefold level that lies clear of the other bands, so no split-off energy is given.", "The remaining notes are on the crystal's structure and ground state.", "The crystal lies 14 meV per atom above another structure of this formula, one from the Materials Project in space group P2/c."]}, "run_times": {"this_property": ["r²SCAN+SOC single point with band energies (12 atoms, 75 k-points, with a search for the band edges over many further k-points): 11 s on 16 vCPUs (AMD EPYC)."]}}